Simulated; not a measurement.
{"formula": "Nb2Ir2InSb", "space_group": "I-42d", "property": "surface energy and band edges", "of": {"face": "(0 0 1)", "termination": "half a plane of Ir, with Nb2InSb at 1.55 Å beneath it as cut"}, "method": {"name": "r²SCAN on a slab, with HSE06 for the band edges that are marked so", "program": "dft", "known_error": "In our tests on ten faces, ionisation energies were on average 0.4 eV off in HSE06 and 0.8 in r²SCAN, and up to 1.1 and 1.7 too low (MgO), and seven faces' affinities 0.3 and 0.4 eV off on average, and up to 0.9 and 1.2; the surface energy is untested."}, "notes": ["The band edges given are the crystal's own.", "The surface stress is rough: in our test on one face of a metal, it went from 0.8 to 1.9 N/m with the mesh and the thickness.", "The cut leaves half of one plane on each side, and a face that ends in a whole plane can have very different values.", "The slab is bare and stoichiometric. A learned potential (PET-OMat) chose its cut and starting positions, from which r²SCAN relaxed it, with its middle held. A reconstruction may have been missed.", "The values leave out spin–orbit coupling.", "The remaining notes are on the crystal's structure and ground state.", "In an intermetallic compound, boride, carbide or silicide of a transition metal, the gap in r²SCAN can be too wide as well as too narrow."], "caution": "Some of these results are doubtful; see the notes after them.", "structure": {"cell": {"a": 6.198, "c": 12.418}, "sites": [["Nb", "8c", 0, 0, 0.2465], ["Ir", "8d", 0.2589, 0.25, 0.125], ["In", "4a", 0, 0, 0], ["Sb", "4b", 0, 0, 0.5]], "relaxed_in": "r²SCAN", "starting_structure": "a calculated one from the Open Quantum Materials Database", "slab": {"atoms": 36, "thickness_A": 18.6, "surface_cell": {"a": 6.2, "b": 6.2, "gamma": 90.0}}}, "values": {"surface_energy_J_per_m2": 2.36, "ionisation_energy_eV": 4.5, "electron_affinity_eV": 3.96, "ionisation_energy_hse06_eV": 4.67, "electron_affinity_hse06_eV": 3.7, "work_function_eV": 4.14, "gap_at_face_eV": 0.0, "tensile_surface_stress_averaged_over_directions_N_per_m": 1.5, "outer_atoms_move_out_from_slab_middle_A": {"Ir": -0.36}}, "ground_state": {"method": "r²SCAN", "program": "dft", "energy_above_hull_meV_per_atom": 0, "magnetic_order": "none"}, "notes_on_the_results": {"notes": ["The face has states of its own at the Fermi level. Moments or a larger reconstruction could open a gap and lower the energy.", "The band edges in HSE06 rest on its gap for the crystal, of 0.97 eV. In our tests on eight semiconductors of Ru or Ir, HSE06's gaps were 0.3 eV wider than measured on average, and r²SCAN's were the nearer in six.", "HSE06 was run on a mesh that is coarse for a slab with no gap, so its band edges are less sure.", "The cut breaks 10.4 Nb–Ir (2.68 to 2.69 Å), 5.2 Ir–In (2.72 Å), 5.2 Ir–Sb (2.65 Å), 5.2 Nb–In (3.06 Å) and 5.2 Nb–Sb (3.15 Å) bonds per nm², for the two new faces together.", "Another cut of this face gives 2.39 J/m², as the mean of its two sides."]}, "run_times": {"this_property": ["The learned potential PET-OMat, first guess at the structure, which DFT may not use (12 atoms): 10 s on 4 vCPUs (AMD EPYC).", "The learned potential PET-OMat, screening and relaxations of candidate slabs, 4 runs (at most 128 atoms): from 36 s (1 face) to 6.5 min (12 faces) on 16 vCPUs, summing to 8.9 min.", "r²SCAN single point, 25 runs: from 13 s (24 atoms, 12 k-points, cell with vacuum) to 3.4 min (60 atoms, 64 k-points, cell with vacuum) on 16 vCPUs (AMD EPYC), summing to 34 min.", "r²SCAN single point, 5 runs: from 27 s (12 atoms, 128 k-points) to 68 s (12 atoms, 160 k-points) on 4 vCPUs (AMD EPYC), summing to 3.7 min.", "r²SCAN relaxation in a fixed cell, 15 runs (cell with vacuum): from 29 s (24 atoms, 16 k-points, 5 steps) to 3.2 min (72 atoms, 18 k-points, 6 steps) on 16 vCPUs, summing to 20 min.", "HSE06 single point with band energies (12 atoms, 75 k-points, bands at 4 k-points): 1.8 min on 16 vCPUs (AMD EPYC).", "r²SCAN single point with band energies (12 atoms, 75 k-points, bands at 1 k-point): 15 s on 4 vCPUs (AMD EPYC).", "r²SCAN single point with band energies (72 atoms, 36 k-points, bands at 14 k-points, cell with vacuum): 4.8 min on 16 vCPUs (AMD EPYC).", "HSE06 single point, 5 runs (cell with vacuum): from 2.0 min (24 atoms, 16 k-points) to 8.5 min (48 atoms, 8 k-points) on 16 vCPUs (AMD EPYC), summing to 18 min.", "Together these used 24 vCPU-hours.", "These runs were for 6 cuts of its faces together."]}}